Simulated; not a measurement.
{"formula": "Sb2Se", "space_group": "C2/m", "property": "electric field gradients and quadrupole couplings", "method": {"name": "r²SCAN+rVV10", "program": "dft", "known_error": "In our tests on 74 crystals, 83 quadrupole couplings of various elements lay typically 10% from the measured ones, and within 25% four times in five, though small ones can be far off."}, "notes": ["The gradients are for atoms at rest. Vzz is the tensor's principal value of largest size. A coupling is the size of eQVzz/h, for the isotope's tabulated quadrupole moment Q (Stone, IAEA, INDC(NDS)-0833, 2021). A site's number counts its element's sites in the structure's order.", "Spin–orbit coupling is left out, which can move the gradients at and beside Sb. In our tests it moved some heavy elements' by next to nothing, and Bi's in Bi₂Se₃ by over half."], "caution": "Some of these results are doubtful; see the notes after them.", "values": {"sites": {"Sb1": {"Vzz_1e21_V_per_m2": 4.52, "asymmetry": 0.14, "Vzz_axis": "at 90° to its shortest bond (to Sb)", "isotope": "121Sb", "quadrupole_coupling_size_MHz": 59.3, "highest_NQR_line_MHz": 17.7}, "Sb2": {"Vzz_1e21_V_per_m2": -29.3, "asymmetry": 0.02, "Vzz_axis": "along c (towards a neighbouring Sb)", "isotope": "121Sb", "quadrupole_coupling_size_MHz": 385, "highest_NQR_line_MHz": 115}, "Sb3": {"Vzz_1e21_V_per_m2": 18.7, "asymmetry": 0.3, "Vzz_axis": "along c (towards a neighbouring Se)", "isotope": "121Sb", "quadrupole_coupling_size_MHz": 246, "highest_NQR_line_MHz": 72.6}, "Se": {"Vzz_1e21_V_per_m2": 18.9, "asymmetry": 0.28}}}, "structure": {"cell": {"a": 13.522, "b": 4.201, "c": 6.1, "beta": 97.49}, "sites": [["Sb", "2a", 0, 0, 0], ["Sb", "2c", 0, 0, 0.5], ["Sb", "4i", 0.3346, 0, 0.0046], ["Se", "4i", 0.3526, 0, 0.4387]], "relaxed_in": "r²SCAN+rVV10", "starting_structure": "a calculated one from the Alexandria database"}, "ground_state": {"method": "r²SCAN+rVV10", "program": "dft", "energy_above_hull_meV_per_atom": 76, "magnetic_order": "none"}, "notes_on_the_results": {"notes": ["By Löwdin's projections, Sb1's p orbital along the axis of Vzz holds 1.05 electrons, and the two across it 1.09 each on average; Sb2's p orbital along the axis of Vzz holds 1.08 electrons, and the two across it 0.81 each on average; Sb3's p orbital along the axis of Vzz holds 0.85 electrons, and the two across it 1.07 each on average. These counts move charge from anions to cations, so they compare only between sites with like neighbours, and to about 0.03 electron. In our tests such counts followed large changes of a gradient, but not always those of about 10%.", "At Se, a coarser mesh of k-points may change the gradient by up to a quarter, or by 0.04 × 10²¹ V/m² where it is small.", "The remaining notes are on the crystal's structure and ground state.", "Another structure of this formula, one built by analogy with a form of Sb₂Te, in space group P-3m1, whose strongest bonds, judged by their lengths, form layers, lies 54 meV per atom below the crystal."]}, "run_times": {"this_property": ["r²SCAN+rVV10 single point with electric field gradients, 2 runs (6 atoms): 15 s (1,152 k-points) and 20 s (2,304 k-points) on 16 vCPUs.", "r²SCAN+rVV10 single point (6 atoms, 576 k-points): 13 s on 16 vCPUs (AMD EPYC).", "Together these used 13 vCPU-minutes."]}}